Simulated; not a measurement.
{"formula": "Hf3PdAl3Ge2", "space_group": "P-62m", "property": "electric field gradients and quadrupole couplings", "method": {"name": "r²SCAN", "program": "our DFT code", "known_error": "In our tests on 74 crystals, 83 quadrupole couplings of various elements lay typically 10% from the measured ones, and within 25% four times in five, though small ones can be far off."}, "notes": ["The gradients are for atoms at rest. Vzz is the tensor's principal value of largest size. A coupling is the size of eQVzz/h, for the isotope's tabulated quadrupole moment Q (Stone, IAEA, INDC(NDS)-0833, 2021).", "Spin–orbit coupling is left out, which can move the gradients at and beside Hf. In our tests it moved some heavy elements' by next to nothing, and Bi's in Bi₂Se₃ by over half.", "The gradient at Pd is what is left of large parts that cancel. In our repeats of gradients over 0.3 × 10²¹ V/m² that passed our other checks, our DFT code's and VASP's sizes differed by over a quarter at 3 of 36 sites of Pd and 12 of 55 of Pt."], "caution": "Some of these results are doubtful; see the notes after them.", "structure": {"cell": {"a": 6.784, "c": 3.856}, "sites": [["Hf", "3f", 0.406, 0, 0], ["Pd", "1a", 0, 0, 0], ["Al", "3g", 0.7561, 0, 0.5], ["Ge", "2d", "1/3", "2/3", 0.5]], "relaxed_in": "r²SCAN", "starting_structure": "a calculated one from the Alexandria database"}, "values": {"sites": {"Hf": {"Vzz_1e21_V_per_m2": 4.83, "asymmetry": 0.78, "isotope": "177Hf", "quadrupole_coupling_size_MHz": 394, "highest_NQR_line_MHz": 78.9}, "Pd": {"Vzz_1e21_V_per_m2": -2.98, "asymmetry": 0.0, "isotope": "105Pd", "quadrupole_coupling_size_MHz": 47.6, "highest_NQR_line_MHz": 14.3}, "Al": {"Vzz_1e21_V_per_m2": -1.55, "asymmetry": 0.13, "Vzz_axis": "along c", "isotope": "27Al", "quadrupole_coupling_size_MHz": 5.48, "highest_NQR_line_MHz": 1.64}, "Ge": {"Vzz_1e21_V_per_m2": -5.31, "asymmetry": 0.0, "isotope": "73Ge", "quadrupole_coupling_size_MHz": 25.2, "highest_NQR_line_MHz": 4.2}}}, "ground_state": {"method": "r²SCAN", "program": "our DFT code", "energy_above_hull_meV_per_atom": 95, "magnetic_order": "none"}, "notes_on_the_results": {"notes": ["By Löwdin's projections, Al's p orbital along the axis of Vzz holds 0.89 electrons, and the two across it 0.72 each on average. These counts move charge from anions to cations, so they compare only between sites with like neighbours, and to about 0.03 electron. In our tests an imbalance of under 0.2 electron followed the gradient poorly.", "At Hf, Pd and Ge, a coarser mesh of k-points may change the gradient by up to a quarter, or by 0.04 × 10²¹ V/m² where it is small."]}, "run_times": {"this_property": ["Our DFT code, r²SCAN single point with electric field gradients (9 atoms, 3,024 k-points): 23 s on 16 vCPUs (Intel Xeon).", "Our DFT code, r²SCAN single point with electric field gradients (9 atoms, 1,700 k-points): 34 s on 4 vCPUs (AMD EPYC).", "Our DFT code, r²SCAN single point (9 atoms, 832 k-points): 47 s on 4 vCPUs (Intel Xeon).", "Together these used 12 vCPU-minutes."]}}